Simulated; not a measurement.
{"formula": "DyZnIn", "space_group": "P6_3/mmc", "property": "electric field gradients and quadrupole couplings", "method": {"name": "r²SCAN", "program": "our DFT code", "known_error": "In our tests on 74 crystals, 83 quadrupole couplings of various elements lay typically 10% from the measured ones, and within 25% four times in five, though small ones can be far off."}, "notes": ["The gradients are for atoms at rest. Vzz is the tensor's principal value of largest size. A coupling is the size of eQVzz/h, for the isotope's tabulated quadrupole moment Q (Stone, IAEA, INDC(NDS)-0833, 2021).", "Spin–orbit coupling is left out, which can move the gradients at and beside In. In our tests it moved some heavy elements' by next to nothing, and Bi's in Bi₂Se₃ by over half.", "In our tests on five metals of lanthanides with 4f in the core, each relaxed in both codes, our DFT code's and VASP's gradients at atoms other than the lanthanide and Pt differed by up to a quarter, and small ones and their asymmetries by more.", "Any hyperfine field from the 4f moments of Dy is left out.", "The remaining notes are on the crystal's structure and ground state.", "Dy is calculated as trivalent, with its 4f electrons held in the core, so their moment and levels are left out. Its PAW file is pslibrary's, regenerated with an added f projector that was set by agreement with VASP."], "caution": "Some of these results are doubtful; see the notes after them.", "values": {"sites": {"Dy": {"Vzz_1e21_V_per_m2": null}, "Zn": {"Vzz_1e21_V_per_m2": 5.45, "asymmetry": 0.0, "isotope": "67Zn", "quadrupole_coupling_size_MHz": 16.1, "highest_NQR_line_MHz": 4.82}, "In": {"Vzz_1e21_V_per_m2": 8.07, "asymmetry": 0.0, "Vzz_axis": "along c", "isotope": "115In", "quadrupole_coupling_size_MHz": 151, "highest_NQR_line_MHz": 25.1}}}, "structure": {"cell": {"a": 4.612, "c": 7.281}, "sites": [["Dy", "2a", 0, 0, 0], ["Zn", "2c", "1/3", "2/3", 0.25], ["In", "2d", "1/3", "2/3", 0.75]], "relaxed_in": "r²SCAN", "starting_structure": "a calculated one from the Materials Project"}, "ground_state": {"method": "r²SCAN", "program": "our DFT code", "energy_above_hull_meV_per_atom": 0, "magnetic_order_without_4f_moments": "none"}, "notes_on_the_results": {"notes": ["In 10²¹ V/m², Vzz comes out as −7.48 (asymmetry 0.00) at Dy. That isn't given as a value, since the 4f electrons are frozen as a round shell, which leaves out their own gradient.", "By Löwdin's projections, In's p orbital along the axis of Vzz holds 0.98 electrons, and the two across it 1.02 each on average. These counts move charge from anions to cations, so they compare only between sites with like neighbours, and to about 0.03 electron. In our tests an imbalance of under 0.2 electron followed the gradient poorly.", "At Zn, a coarser mesh of k-points may change the gradient by up to a quarter, or by 0.04 × 10²¹ V/m² where it is small.", "The remaining notes are on the crystal's structure and ground state.", "Learned potentials relaxed some other structures of this formula and put them higher, and DFT didn't calculate them, so one may still be lower."]}, "run_times": {"this_property": ["Our DFT code, r²SCAN single point with electric field gradients, 2 runs (6 atoms): 14 s (1,764 k-points) and 27 s (3,564 k-points) on 4 vCPUs (AMD EPYC).", "Our DFT code, r²SCAN single point (6 atoms, 847 k-points): 14 s on 4 vCPUs (AMD EPYC).", "Together these used 3.7 vCPU-minutes."]}}